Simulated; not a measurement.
{"formula": "YIn2AlS6", "space_group": "C2/c", "property": "band gap", "method": {"name": "HSE06, without phonons or spin–orbit coupling, but for the values that name the coupling", "program": "dft", "known_error": "In our tests on 150 semiconductors to which it gave 1 to 4 eV, HSE06 missed the measured gap by 0.3 eV on average, and was up to about 1 eV too narrow in ionic ones."}, "notes": ["Coordinates of k are in the reciprocal axes of the conventional cell."], "values": {"band_gap_eV": 2.75, "gap_type": "indirect", "valence_top_at": "Γ", "conduction_bottom_at": "zone-boundary point k = (0, 1, 0)", "least_direct_gap_eV": 2.92, "least_direct_gap_at": "Γ", "band_gap_with_spin_orbit_eV": 2.75}, "structure": {"cell": {"a": 11.855, "b": 13.135, "c": 6.74, "beta": 111.67}, "sites": [["Y", "4e", 0, 0.0985, 0.25], ["In", "8f", 0.1224, 0.4131, 0.1566], ["Al", "4e", 0, 0.8272, 0.25], ["S", "8f", 0.1215, 0.2287, 0.0741], ["S", "8f", 0.1192, 0.411, 0.526], ["S", "8f", 0.1295, 0.0659, 0.6726]], "relaxed_in": "r²SCAN+rVV10", "starting_structure": "a calculated one from the Alexandria database"}, "ground_state": {"method": "r²SCAN+rVV10", "program": "dft", "energy_above_hull_meV_per_atom": 91, "band_gap_eV": 2.12, "magnetic_order": "none"}, "notes_on_the_results": {"notes": ["Spin–orbit coupling doesn't change the gap in r²SCAN on this structure, and so is taken not to change HSE06's."]}, "run_times": {"this_property": ["HSE06 single point with band energies (20 atoms, 24 k-points, bands at 3 k-points): 25 s on 32 vCPUs (AMD EPYC).", "r²SCAN single point (20 atoms, 24 k-points): 15 s on 4 vCPUs (AMD EPYC).", "r²SCAN single point (20 atoms, 90 k-points): 8 s on 16 vCPUs (AMD EPYC).", "r²SCAN single point with band energies, 2 runs (20 atoms, 24 k-points): 8 s (bands at 20 k-points) and 12 s (bands at 68 k-points) on 16 vCPUs (AMD EPYC).", "r²SCAN+SOC single point with band energies (20 atoms, 24 k-points, with a search for the band edges over many further k-points): 19 s on 16 vCPUs (AMD EPYC).", "Together these used 27 vCPU-minutes.", "Of these, the runs added for a study of the band edges with spin–orbit coupling (methods run: r²SCAN, r²SCAN+SOC) used 14 vCPU-minutes.", "A calculation may also rest on runs that weren't added for it."]}}